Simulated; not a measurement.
{"molecule": "Ti(OtBu)3", "what": "The cross section and rate for the ionisation of tris(tert-butoxo)titanium by electrons, with its polarisability, in the gas", "formula": "C12H27O3Ti", "ligands": {"OtBu": "tert-butoxo"}, "about": "Each species is calculated as one molecule in vacuum, in its lowest form found. Molecules are chosen to fill series, and some have never been made.", "series": ["The ions of M(OtBu)3, in the gas", "The ions of TiX3, in the gas", "The ions of TiCl₃₋ₙ(OtBu)ₙ, in the gas", "The ions of Ti(OtBu)ₙ, in the gas"], "method": {"structure": "The lowest form found of the neutral, a doublet, from starts that the learned potential OrbMol-v2 proposed. It was relaxed in ωB97X-D3(BJ), in PySCF.", "cross_section": "The binary-encounter-Bethe (BEB) model of Kim and Rudd (Phys. Rev. A 50, 3954), a formula with no fitted constant, on the binding and kinetic energies of Hartree–Fock orbitals from PySCF 2.15.1. Those are in def2-TZVP. The level with the largest share (93%) of the orbital that ωB97X-D3(BJ)'s ion lacks is moved to ωB97M-V's vertical ionisation energy, as is any that lies above that, and the others keep Hartree–Fock's energies, which are often too deep. The rates depend strongly on those levels, so they're rougher than the peak. It's the total over all the ions that a collision gives, but leaves out excitation followed by autoionisation. Orbitals of like energies are listed together. Atoms beyond Ne have that basis uncontracted, and SBKJC core potentials, after Huo and Kim (Chem. Phys. Lett. 319, 576). Ionisation from those cores is left out.", "on_G₀W₀'s_levels": "The same sum, on ωB97X-D3(BJ)'s orbitals in that basis, with their binding energies from PySCF's G₀W₀ (density-fitted, by analytic continuation), and with no level moved. Each estimates a band of the photoelectron spectrum, without spin–orbit coupling, though beyond about 20 eV a real band often breaks up into satellites. Levels that DFT puts deeper than 40 eV only keep DFT's energies, and are marked so. A level's make-up is Löwdin's, in the free atoms' orbitals. Each spin has levels of its own, which only roughly stand for the ion's multiplets.", "dipole_and_polarisability": "ωB97M-V without its VV10 term, in PySCF, with all electrons in x2c-TZVPPall and diffuse functions. The polarisability is the electronic part alone, from the dipole in small static fields."}, "checks_against_measurements": ["On 1 measured peak cross section of a transition metal's compound, BEB on Hartree–Fock's levels is off by 0.30 Å² (2.0%), but that is too few to judge. BEB on G₀W₀'s levels is off by 9.7%.", "The rates, and the cross sections away from the peak, aren't checked.", "On 23 measured first photoelectron bands of transition metals' compounds (mostly closed shells), G₀W₀ is off by a mean of 0.25 eV (2.6%) and at most 0.7 eV, which passes the limit of 5% that was set beforehand. Their deeper levels aren't checked.", "On 16 measured polarisabilities (of hydrides, halides, three metallocenes and OsO4), ωB97M-V is off by a mean of 0.31 Å³ (3.6%), which passes the limit of 6% that was set beforehand, as do its trends. It had no case like this one, so this counts as unchecked."], "vertical_ionisation_energy_eV": {"ωB97M-V": 6.71, "PBE0-D3(BJ)": 6.51, "r²SCAN-D4": 6.24, "B2GP-PLYP-D3(BJ)": 6.24}, "Hartree–Fock_orbitals_[binding_eV,kinetic_eV,electrons]": [[10.7, 89.8, 1, "moved to the ionisation energy"], [11.0, 55.0, 2], [11.4, 49.9, 4], [11.6, 49.0, 6], [13.4, 37.1, 10], [13.6, 37.0, 2], [13.8, 28.4, 6], [14.1, 40.3, 5], [14.5, 39.9, 1], [14.9, 29.3, 12], [16.6, 30.8, 12], [17.1, 36.1, 5], [17.4, 37.1, 1], [20.3, 45.1, 5], [20.7, 45.3, 1], [25.3, 34.8, 12], [28.4, 42.8, 6], [35.3, 68.8, 6], [48.2, 66.4, 1], [49.8, 64.4, 2], [51.4, 65.3, 3], [79.5, 37.2, 1], [81.3, 37.2, 1], [305.5, 435.9, 24], [558.2, 794.3, 6]], "BEB_cross_section_Å²": {"8 eV": 0.0992, "10 eV": 0.253, "12 eV": 0.621, "15 eV": 3.05, "20 eV": 11.2, "30 eV": 23.9, "50 eV": 35.3, "70 eV": 38.3, "100 eV": 38.0, "200 eV": 30.9, "500 eV": 18.5, "1000 eV": 11.3}, "its_peak": {"eV": 80, "Å²": 38.6}, "BEB_rate_coefficient_for_Maxwellian_electrons_m³_per_s": {"kT = 2 eV": {"value": 6.3e-16, "with_the_methods'_highest_and_lowest_ionisation_energies": [6.3e-16, 7.4e-16]}, "kT = 3 eV": {"value": 5.3e-15, "with_the_methods'_highest_and_lowest_ionisation_energies": [5.3e-15, 5.6e-15]}, "kT = 5 eV": {"value": 3.9e-14, "with_the_methods'_highest_and_lowest_ionisation_energies": [3.9e-14, 4e-14]}, "kT = 10 eV": {"value": 2.3e-13, "with_the_methods'_highest_and_lowest_ionisation_energies": [2.3e-13, 2.3e-13]}}, "on_G₀W₀'s_levels": {"G₀W₀_levels_[binding_eV,kinetic_eV,electrons,make-up]": [[6.9, 85.7, 1, "76% Ti 3d"], [9.5, 60.3, 2, "70% O 2p, 22% C 2p"], [9.9, 54.5, 2, "64% O 2p, 24% C 2p"], [10.2, 54.5, 6, "52% O 2p, 30% C 2p"], [10.4, 52.3, 2, "44% O 2p, 36% C 2p"], [12.4, 36.8, 12, "53% C 2p, 29% H 1s"], [13.0, 43.1, 4, "43% C 2p, 25% H 1s"], [13.1, 29.1, 6, "57% C 2p, 41% H 1s"], [13.3, 41.0, 2, "45% C 2p, 26% H 1s"], [13.9, 29.2, 12, "56% C 2p, 32% H 1s"], [15.3, 30.1, 12, "62% C 2p, 22% H 1s"], [15.7, 36.7, 6, "52% C 2p"], [18.1, 47.3, 4, "24% C 2p, 23% C 2s"], [18.4, 46.6, 2, "24% O 2p, 22% C 2s"], [22.3, 35.6, 12, "47% C 2s, 32% H 1s"], [24.5, 45.0, 6, "49% C 2s"], [29.7, 67.8, 6, "57% O 2s"], [42.4, 65.7, 1, "100% Ti 3p", "DFT's"], [43.8, 64.3, 5, "96% Ti 3p", "DFT's"], [68.8, 36.8, 2, "97% Ti 3s", "DFT's"], [279.6, 435.5, 24, "99% C 1s", "DFT's"], [522.1, 793.8, 6, "100% O 1s", "DFT's"]], "BEB_cross_section_Å²": {"8 eV": 0.0877, "10 eV": 0.297, "12 eV": 1.46, "15 eV": 5.56, "20 eV": 15.5, "30 eV": 29.9, "50 eV": 41.9, "70 eV": 44.7, "100 eV": 43.8, "200 eV": 35.1, "500 eV": 20.8, "1000 eV": 12.6}, "its_peak": {"eV": 76, "Å²": 44.8}, "BEB_rate_coefficient_for_Maxwellian_electrons_m³_per_s": {"kT = 2 eV": 1e-15, "kT = 3 eV": 8.3e-15, "kT = 5 eV": 5.5e-14, "kT = 10 eV": 3e-13}, "agreement": "Its first level, at 6.85 eV, is 2% above ωB97M-V's vertical ionisation energy. Its peak is 16% above that on Hartree–Fock's levels, and its rate at kT = 3 eV is 55% above theirs."}, "in_ωB97M-V": {"dipole_moment_D": 1.19, "mean_polarisability_Å³": 30.1}, "atoms_in_ωB97X-D3(BJ)_Å": "Ti 0.000 0.000 0.000; C 1.067 2.791 2.117; C 1.753 2.515 0.776; C 1.569 3.695 -0.181; C 3.240 2.210 0.980; O 1.151 1.378 0.188; H 1.178 1.923 2.786; H 1.503 3.672 2.615; H -0.008 2.973 1.964; H 0.497 3.887 -0.344; H 2.030 4.610 0.224; H 2.032 3.469 -1.154; H 3.714 1.976 0.014; H 3.361 1.340 1.645; H 3.762 3.069 1.430; C 0.790 -3.215 -2.263; C -0.309 -2.149 -2.268; C -1.614 -2.715 -1.698; C -0.528 -1.602 -3.681; O 0.117 -1.078 -1.446; H 1.733 -2.787 -2.637; H 0.959 -3.581 -1.238; H 0.516 -4.071 -2.900; H -1.456 -3.069 -0.666; H -1.984 -3.558 -2.304; H -2.390 -1.933 -1.677; H -1.297 -0.815 -3.668; H -0.854 -2.399 -4.368; H 0.407 -1.167 -4.066; C -2.376 0.765 3.056; C -2.289 -0.493 2.188; C -1.908 -1.712 3.032; C -3.607 -0.736 1.448; O -1.275 -0.295 1.224; H -1.412 0.949 3.555; H -3.156 0.662 3.827; H -2.615 1.640 2.432; H -0.941 -1.540 3.530; H -1.815 -2.602 2.391; H -2.668 -1.914 3.803; H -3.850 0.129 0.812; H -3.522 -1.626 0.805; H -4.436 -0.894 2.156", "run_times": ["ωB97X-D3(BJ) relaxations of a neutral species, with its vibrations, and its single points in four functionals and with spin–orbit coupling, and its ions at that structure, its Hartree–Fock orbitals and its dipole in small fields, in PySCF (43 atoms): 8,398 s on 32 vCPUs (AMD EPYC).", "ωB97X-D3(BJ) single points of a neutral and its cation, with the neutral's Hartree–Fock orbitals and G0W0 levels, in PySCF (43 atoms): 3,120 s on 32 vCPUs (Intel Xeon)."]}